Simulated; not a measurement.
{"formula": "CaY2Ni4Al2", "space_group": "C2/m", "property": "electric field gradients and quadrupole couplings", "method": {"name": "r²SCAN", "program": "our DFT code", "known_error": "In our tests on 74 crystals, 83 quadrupole couplings of various elements lay typically 10% from the measured ones, and within 25% four times in five, though small ones can be far off."}, "notes": ["The gradients are for atoms at rest. Vzz is the tensor's principal value of largest size. A coupling is the size of eQVzz/h, for the isotope's tabulated quadrupole moment Q (Stone, IAEA, INDC(NDS)-0833, 2021). A site's number counts its element's sites in the structure's order."], "caution": "Some of these results are doubtful; see the notes after them.", "structure": {"cell": {"a": 10.158, "b": 4.057, "c": 8.062, "beta": 98.46}, "sites": [["Ca", "2a", 0, 0, 0], ["Y", "4i", 0.3774, 0, 0.62], ["Ni", "4i", 0.0894, 0, 0.6284], ["Ni", "4i", 0.2589, 0, 0.9119], ["Al", "4i", 0.3203, 0, 0.2172]], "relaxed_in": "r²SCAN", "starting_structure": "a calculated one from the Open Quantum Materials Database"}, "values": {"sites": {"Ca": {"Vzz_1e21_V_per_m2": -3.49, "asymmetry": 0.07, "isotope": "43Ca", "quadrupole_coupling_size_MHz": 3.45, "highest_NQR_line_MHz": 0.738}, "Y": {"Vzz_1e21_V_per_m2": -6.22, "asymmetry": 0.73}, "Ni1": {"Vzz_1e21_V_per_m2": -5.28, "asymmetry": 0.97, "isotope": "61Ni", "quadrupole_coupling_size_MHz": 20.7, "highest_NQR_line_MHz": 11.8}, "Ni2": {"Vzz_1e21_V_per_m2": 5.31, "asymmetry": 0.39, "isotope": "61Ni", "quadrupole_coupling_size_MHz": 20.8, "highest_NQR_line_MHz": 10.7}, "Al": {"Vzz_1e21_V_per_m2": 3.72, "asymmetry": 0.22, "Vzz_axis": "at 85° to its shortest bond (to Ni)", "isotope": "27Al", "quadrupole_coupling_size_MHz": 13.2, "highest_NQR_line_MHz": 3.92}}}, "ground_state": {"method": "r²SCAN", "program": "our DFT code", "energy_above_hull_meV_per_atom": 27, "magnetic_order": "none"}, "notes_on_the_results": {"notes": ["By Löwdin's projections, Al's p orbital along the axis of Vzz holds 0.86 electrons, and the two across it 0.92 each on average. These counts move charge from anions to cations, so they compare only between sites with like neighbours, and to about 0.03 electron. In our tests an imbalance of under 0.2 electron followed the gradient poorly.", "The gradient at Ni1 and Ni2 is less sure than the known error says. In our repeats of gradients over 0.3 × 10²¹ V/m² that passed our other checks, our DFT code's and VASP's sizes differed by over a quarter at 17 of 48 sites of Ni and 12 of 44 of Ir, against 4% of all others.", "At Ca, Y, Ni1 and Ni2, a coarser mesh of k-points may change the gradient by up to a quarter, or by 0.04 × 10²¹ V/m² where it is small.", "Where the asymmetry is near 1, Vzz's sign and axis say little."]}, "run_times": {"this_property": ["Our DFT code, r²SCAN single point with electric field gradients, 2 runs (9 atoms): 20 s (1,280 k-points) and 45 s (2,400 k-points) on 16 vCPUs (AMD EPYC).", "Our DFT code, r²SCAN single point (9 atoms, 576 k-points): 17 s on 16 vCPUs (AMD EPYC).", "Together these used 22 vCPU-minutes."]}}